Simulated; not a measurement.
{"formula": "Sn4BiSb3", "space_group": "Pm-3m", "property": "relaxed structure and formation energy", "method": {"name": "r²SCAN+rVV10", "program": "dft"}, "notes": ["A learned potential took the relaxation's first steps, and DFT finished it. No distortion of lower symmetry was looked for, except any that an order of spins or orbitals brings, so the crystal may be unstable against one.", "The hull is built from a list of measured and predicted phases of these elements, in the same method. Most of those were relaxed by a learned potential and then loosely by DFT, which in a few left the potential's cell as it was.", "Without spin–orbit coupling, which lowers free atoms of Tl, Pb, Bi and Po, the cohesive energy is too high.", "The states at the Fermi level are averaged over about 0.1 eV.", "A label such as Sn1 counts that element's sites, in the structure's order.", "Our list of phases has no other structure of this formula, so none was compared."], "values": {"formation_energy_eV_per_atom": 0.018, "energy_above_hull_meV_per_atom": null, "cohesive_energy_eV_per_atom": 3.08, "band_gap_eV": 0.0, "states_at_fermi_level_per_eV_per_atom": 0.45, "unenhanced_sommerfeld_coefficient_mJ_per_K2_per_mol_of_atoms": 1.06, "density_g_per_cm3": 7.48, "volume_Å3_per_atom": 29.1, "magnetic_order": "none", "formation_energy_with_spin_orbit_eV_per_atom": 0.024, "band_gap_with_spin_orbit_eV": 0.0, "states_at_fermi_level_with_spin_orbit_per_eV_per_atom": 0.47, "dimensions_of_bonding": 3, "is_polar": false, "nearest_neighbours_Å": {"Sn–Bi": 3.08, "Sn–Sb": 3.08}, "neighbours": {"Sn1": "6 Sb at 3.08 Å [octahedron]", "Sn2": "2 Bi at 3.08 Å and 4 Sb at 3.08 Å", "Bi": "6 Sn at 3.08 Å [octahedron]", "Sb": "6 Sn at 3.08 Å [octahedron]"}, "lowest_mixture_of_other_formulas": null, "energy_above_that_mixture_meV_per_atom": null}, "structure": {"cell": {"a": 6.151}, "sites": [["Sn", "1a", 0, 0, 0], ["Sn", "3c", 0, 0.5, 0.5], ["Bi", "1b", 0.5, 0.5, 0.5], ["Sb", "3d", 0.5, 0, 0]], "relaxed_in": "r²SCAN+rVV10", "before_relaxation": {"source": "a calculated one from the Alexandria database", "space_group": "Pm-3m", "cell": {"a": 6.236}, "sites": [["Sn", "1a", 0, 0, 0], ["Sn", "3c", 0, 0.5, 0.5], ["Bi", "1b", 0.5, 0.5, 0.5], ["Sb", "3d", 0.5, 0, 0]]}}, "notes_on_the_results": {"notes": ["The values with spin–orbit coupling rest on a further run, with no atom moved. All the others leave it out. The coupling's change in the states at the Fermi level is only rough, above all near a band's edge, since its tetrahedra aren't corrected for the bands' curvature.", "The formation energy is relative to grey Sn, rhombohedral Bi and rhombohedral Sb.", "No moments survive from a start with parallel spins."], "on_the_method": {"known_error": "On compounds with a large volume per atom in our tests, it missed measured formation enthalpies by 0.06 eV per atom and volumes by 1.7% on average. Its competing phases and elements may have used any of our builds. Put on one zero, their energies agreed within 0.13 meV per atom in nine of ten, but about one magnetic run in fifty ended in another state."}}, "run_times": {"relaxation_and_ground_state": ["The learned potential PET-MAD, first guess at the structure, which DFT may not use (8 atoms): 10 s on 4 vCPUs (AMD EPYC).", "r²SCAN+rVV10 single point, 4 runs (8 atoms): from 4 s (128 k-points, light settings) to 11 s (54 k-points, spin-polarised) on 4 vCPUs (AMD EPYC), summing to 28 s.", "r²SCAN+rVV10 relaxation (8 atoms, 256 k-points, 4 steps): 7 s on 16 vCPUs (Intel Xeon).", "r²SCAN+rVV10 single point with band energies (8 atoms, 256 k-points, bands at 72 k-points): 6 s on 16 vCPUs (AMD EPYC).", "r²SCAN+rVV10 single point with density of states (8 atoms, 5×5×5 k-mesh, 10×10×10 k-mesh for the density of states): 9 s on 4 vCPUs (AMD EPYC).", "r²SCAN+rVV10+SOC single point with density of states (8 atoms, 5×5×5 k-mesh, 10×10×10 k-mesh for the density of states): 14 s on 16 vCPUs (AMD EPYC).", "Together these used 10 vCPU-minutes."]}}